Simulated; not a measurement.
{"series": "insertion in a surface bond, as the reaction changes (crystal: AlN; face: (0001); cover of the other sites: H; at a surface Al atom, with one top atom in four uncovered)", "what_changes": "the reaction", "about": "These values are gathered from the members' own records, and the series may have further members that aren't given here. A pair of members is compared in the methods that have both. The methods disagree on it if two put it in opposite orders, each by more than any stated margin, and it's otherwise too close to tell if one is within that margin. Signs are counted likewise. A percentage is null where the mean size is within the margin. Agreement between methods doesn't show that they're right.", "quantities": [{"quantity": "the barrier from the lowest earlier minimum on the surface to the saddle, in eV", "methods_and_checks": ["Plane-wave PAW DFT on slabs in the DFT code, with no zero-point terms. A learned potential proposed the structures, r²SCAN+rVV10 converged them, and any other method is a single point on those. This sort of step hasn't been checked against measurements. Where 17 of our saddles' energies from the gas were set against experiments, mostly for small molecules on silicon and metals, r²SCAN+rVV10 was off by 0.38 eV on average (70% of their mean size), and too low in 16. On the same structures the error was 0.30 eV (55%) in rev-vdW-DF2, 0.28 eV (51%) in RPBE. RPBE has no dispersion term, so can put a state that dispersion binds, as it does a large adsorbed molecule, far too high. The methods' agreement is therefore also counted without it."], "members": [{"member": "AlCH₃(g) + H* → AlH(CH₃)*", "r²SCAN+rVV10": 1.44, "HSE06-D3(BJ)": 1.48, "rev-vdW-DF2": 1.37, "RPBE": 1.34, "ωB97M-V": 1.58}, {"member": "GaCH₃(g) + H* → GaH(CH₃)*", "note": "Its own record lists a doubt. Its saddle is very loose, or another motion's.", "r²SCAN+rVV10": 1.43, "HSE06-D3(BJ)": 1.49, "rev-vdW-DF2": 1.41, "RPBE": 1.41, "ωB97M-V": 1.58}, {"member": "GaCl(g) + H* → GaHCl*", "note": "Other bonds changed too, so its value isn't this step's."}, {"member": "GaH(g) + H* → GaH₂*", "note": "Its value was withheld."}, {"member": "InCH₃(g) + H* → InH(CH₃)*", "note": "Its own record lists a doubt.", "r²SCAN+rVV10": 1.7, "HSE06-D3(BJ)": 1.76, "rev-vdW-DF2": 1.64, "RPBE": 1.64, "ωB97M-V": 1.85}], "agreement": {"margin": 0.03, "all methods but RPBE": {"on_each_member's_sign": {"agree": 3, "disagree": 0}, "on_each_pair's_order": {"agree": 2, "disagree": 0, "too_close_to_tell": 1}}, "all methods": {"on_each_member's_sign": {"agree": 3, "disagree": 0}, "on_each_pair's_order": {"agree": 2, "disagree": 0, "too_close_to_tell": 1}}, "HSE06-D3(BJ) against r²SCAN+rVV10": {"on_each_member's_sign": {"agree": 3, "disagree": 0}, "on_each_pair's_order": {"agree": 2, "disagree": 0, "too_close_to_tell": 1}, "mean_difference": 0.0533, "mean_absolute_difference_as_percent_of_the_mean_size": 3.5, "mean_absolute_difference_in_changes_between_members_as_percent_of_their_mean_size": 7.4}, "rev-vdW-DF2 against r²SCAN+rVV10": {"on_each_member's_sign": {"agree": 3, "disagree": 0}, "on_each_pair's_order": {"agree": 2, "disagree": 0, "too_close_to_tell": 1}, "mean_difference": -0.05, "mean_absolute_difference_as_percent_of_the_mean_size": 3.3, "mean_absolute_difference_in_changes_between_members_as_percent_of_their_mean_size": 18.5}, "ωB97M-V against r²SCAN+rVV10": {"on_each_member's_sign": {"agree": 3, "disagree": 0}, "on_each_pair's_order": {"agree": 2, "disagree": 0, "too_close_to_tell": 1}, "mean_difference": 0.147, "mean_absolute_difference_as_percent_of_the_mean_size": 9.6, "mean_absolute_difference_in_changes_between_members_as_percent_of_their_mean_size": 3.7}, "RPBE against r²SCAN+rVV10": {"on_each_member's_sign": {"agree": 3, "disagree": 0}, "on_each_pair's_order": {"agree": 2, "disagree": 0, "too_close_to_tell": 1}, "mean_difference": -0.06, "mean_absolute_difference_as_percent_of_the_mean_size": 3.9, "mean_absolute_difference_in_changes_between_members_as_percent_of_their_mean_size": 29.6}}}, {"quantity": "the largest rise on the whole way from the reactants to the products, any desorption included, in eV", "methods_and_checks": ["Plane-wave PAW DFT on slabs in the DFT code, with no zero-point terms. A learned potential proposed the structures, r²SCAN+rVV10 converged them, and any other method is a single point on those. This sort of step hasn't been checked against measurements. Where 17 of our saddles' energies from the gas were set against experiments, mostly for small molecules on silicon and metals, r²SCAN+rVV10 was off by 0.38 eV on average (70% of their mean size), and too low in 16. On the same structures the error was 0.30 eV (55%) in rev-vdW-DF2, 0.28 eV (51%) in RPBE. RPBE has no dispersion term, so can put a state that dispersion binds, as it does a large adsorbed molecule, far too high. The methods' agreement is therefore also counted without it."], "members": [{"member": "AlCH₃(g) + H* → AlH(CH₃)*", "r²SCAN+rVV10": 1.44, "HSE06-D3(BJ)": 1.48, "rev-vdW-DF2": 1.37, "RPBE": 1.34, "ωB97M-V": 1.58}, {"member": "GaCH₃(g) + H* → GaH(CH₃)*", "note": "Its own record lists a doubt. Its saddle is very loose, or another motion's.", "r²SCAN+rVV10": 1.43, "HSE06-D3(BJ)": 1.49, "rev-vdW-DF2": 1.41, "RPBE": 1.41, "ωB97M-V": 1.58}, {"member": "GaCl(g) + H* → GaHCl*", "note": "Other bonds changed too, so its value isn't this step's."}, {"member": "GaH(g) + H* → GaH₂*", "note": "Its value was withheld."}, {"member": "InCH₃(g) + H* → InH(CH₃)*", "note": "Its own record lists a doubt.", "r²SCAN+rVV10": 1.7, "HSE06-D3(BJ)": 1.76, "rev-vdW-DF2": 1.64, "RPBE": 1.64, "ωB97M-V": 1.85}], "agreement": {"margin": 0.03, "all methods but RPBE": {"on_each_member's_sign": {"agree": 3, "disagree": 0}, "on_each_pair's_order": {"agree": 2, "disagree": 0, "too_close_to_tell": 1}}, "all methods": {"on_each_member's_sign": {"agree": 3, "disagree": 0}, "on_each_pair's_order": {"agree": 2, "disagree": 0, "too_close_to_tell": 1}}, "HSE06-D3(BJ) against r²SCAN+rVV10": {"on_each_member's_sign": {"agree": 3, "disagree": 0}, "on_each_pair's_order": {"agree": 2, "disagree": 0, "too_close_to_tell": 1}, "mean_difference": 0.0533, "mean_absolute_difference_as_percent_of_the_mean_size": 3.5, "mean_absolute_difference_in_changes_between_members_as_percent_of_their_mean_size": 7.4}, "rev-vdW-DF2 against r²SCAN+rVV10": {"on_each_member's_sign": {"agree": 3, "disagree": 0}, "on_each_pair's_order": {"agree": 2, "disagree": 0, "too_close_to_tell": 1}, "mean_difference": -0.05, "mean_absolute_difference_as_percent_of_the_mean_size": 3.3, "mean_absolute_difference_in_changes_between_members_as_percent_of_their_mean_size": 18.5}, "ωB97M-V against r²SCAN+rVV10": {"on_each_member's_sign": {"agree": 3, "disagree": 0}, "on_each_pair's_order": {"agree": 2, "disagree": 0, "too_close_to_tell": 1}, "mean_difference": 0.147, "mean_absolute_difference_as_percent_of_the_mean_size": 9.6, "mean_absolute_difference_in_changes_between_members_as_percent_of_their_mean_size": 3.7}, "RPBE against r²SCAN+rVV10": {"on_each_member's_sign": {"agree": 3, "disagree": 0}, "on_each_pair's_order": {"agree": 2, "disagree": 0, "too_close_to_tell": 1}, "mean_difference": -0.06, "mean_absolute_difference_as_percent_of_the_mean_size": 3.9, "mean_absolute_difference_in_changes_between_members_as_percent_of_their_mean_size": 29.6}}}, {"quantity": "the saddle's energy from the gas, in eV", "methods_and_checks": ["Plane-wave PAW DFT on slabs in the DFT code, with no zero-point terms. A learned potential proposed the structures, r²SCAN+rVV10 converged them, and any other method is a single point on those. This sort of step hasn't been checked against measurements. Where 17 of our saddles' energies from the gas were set against experiments, mostly for small molecules on silicon and metals, r²SCAN+rVV10 was off by 0.38 eV on average (70% of their mean size), and too low in 16. On the same structures the error was 0.30 eV (55%) in rev-vdW-DF2, 0.28 eV (51%) in RPBE. RPBE has no dispersion term, so can put a state that dispersion binds, as it does a large adsorbed molecule, far too high. The methods' agreement is therefore also counted without it."], "members": [{"member": "AlCH₃(g) + H* → AlH(CH₃)*", "r²SCAN+rVV10": -1.88, "HSE06-D3(BJ)": -1.91, "rev-vdW-DF2": -1.58, "RPBE": -1.24, "ωB97M-V": -1.37}, {"member": "GaCH₃(g) + H* → GaH(CH₃)*", "note": "Its own record lists a doubt. Its saddle is very loose, or another motion's.", "r²SCAN+rVV10": -1.5, "HSE06-D3(BJ)": -1.5, "rev-vdW-DF2": -1.12, "RPBE": -0.65, "ωB97M-V": -1.07}, {"member": "GaCl(g) + H* → GaHCl*", "note": "Its own record lists a doubt.", "r²SCAN+rVV10": -0.14, "HSE06-D3(BJ)": -0.17, "rev-vdW-DF2": 0.23, "RPBE": 0.84, "ωB97M-V": 0.3}, {"member": "GaH(g) + H* → GaH₂*", "note": "Its value was withheld."}, {"member": "InCH₃(g) + H* → InH(CH₃)*", "note": "Its own record lists a doubt.", "r²SCAN+rVV10": -1.04, "HSE06-D3(BJ)": -1.1, "rev-vdW-DF2": -0.74, "RPBE": -0.21, "ωB97M-V": -0.77}], "agreement": {"margin": 0.03, "all methods but RPBE": {"on_each_member's_sign": {"agree": 3, "disagree": 1}, "on_each_pair's_order": {"agree": 6, "disagree": 0}}, "all methods": {"on_each_member's_sign": {"agree": 3, "disagree": 1}, "on_each_pair's_order": {"agree": 6, "disagree": 0}}, "HSE06-D3(BJ) against r²SCAN+rVV10": {"on_each_member's_sign": {"agree": 4, "disagree": 0}, "on_each_pair's_order": {"agree": 6, "disagree": 0}, "mean_difference": -0.03, "mean_absolute_difference_as_percent_of_the_mean_size": 2.6, "mean_absolute_difference_in_changes_between_members_as_percent_of_their_mean_size": 3.2}, "rev-vdW-DF2 against r²SCAN+rVV10": {"on_each_member's_sign": {"agree": 3, "disagree": 1}, "on_each_pair's_order": {"agree": 6, "disagree": 0}, "mean_difference": 0.337, "mean_absolute_difference_as_percent_of_the_mean_size": 29.6, "mean_absolute_difference_in_changes_between_members_as_percent_of_their_mean_size": 5.5}, "ωB97M-V against r²SCAN+rVV10": {"on_each_member's_sign": {"agree": 3, "disagree": 1}, "on_each_pair's_order": {"agree": 6, "disagree": 0}, "mean_difference": 0.412, "mean_absolute_difference_as_percent_of_the_mean_size": 36.2, "mean_absolute_difference_in_changes_between_members_as_percent_of_their_mean_size": 12.9}, "RPBE against r²SCAN+rVV10": {"on_each_member's_sign": {"agree": 3, "disagree": 1}, "on_each_pair's_order": {"agree": 6, "disagree": 0}, "mean_difference": 0.825, "mean_absolute_difference_as_percent_of_the_mean_size": 72.4, "mean_absolute_difference_in_changes_between_members_as_percent_of_their_mean_size": 18.3}}}, {"quantity": "the adsorption energy, in eV", "methods_and_checks": ["Plane-wave PAW DFT on slabs in the DFT code, with no zero-point terms. A learned potential proposed the structures, r²SCAN+rVV10 converged them, and any other method is a single point on those. This sort of step hasn't been checked against measurements. Where 17 of our saddles' energies from the gas were set against experiments, mostly for small molecules on silicon and metals, r²SCAN+rVV10 was off by 0.38 eV on average (70% of their mean size), and too low in 16. On the same structures the error was 0.30 eV (55%) in rev-vdW-DF2, 0.28 eV (51%) in RPBE. RPBE has no dispersion term, so can put a state that dispersion binds, as it does a large adsorbed molecule, far too high. The methods' agreement is therefore also counted without it."], "members": [{"member": "AlCH₃(g) + H* → AlH(CH₃)*", "r²SCAN+rVV10": -3.32, "HSE06-D3(BJ)": -3.39, "rev-vdW-DF2": -2.95, "RPBE": -2.58, "ωB97M-V": -2.95}, {"member": "GaCH₃(g) + H* → GaH(CH₃)*", "note": "Its own record lists a doubt.", "r²SCAN+rVV10": -2.94, "HSE06-D3(BJ)": -2.99, "rev-vdW-DF2": -2.53, "RPBE": -2.06, "ωB97M-V": -2.64}, {"member": "GaH(g) + H* → GaH₂*", "r²SCAN+rVV10": -2.95, "HSE06-D3(BJ)": -2.97, "rev-vdW-DF2": -2.52, "RPBE": -2.11, "ωB97M-V": -2.61}, {"member": "InCH₃(g) + H* → InH(CH₃)*", "note": "Its own record lists a doubt.", "r²SCAN+rVV10": -2.74, "HSE06-D3(BJ)": -2.86, "rev-vdW-DF2": -2.38, "RPBE": -1.86, "ωB97M-V": -2.62}], "agreement": {"margin": 0.03, "all methods but RPBE": {"on_each_member's_sign": {"agree": 4, "disagree": 0}, "on_each_pair's_order": {"agree": 3, "disagree": 0, "too_close_to_tell": 3}}, "all methods": {"on_each_member's_sign": {"agree": 4, "disagree": 0}, "on_each_pair's_order": {"agree": 3, "disagree": 0, "too_close_to_tell": 3}}, "HSE06-D3(BJ) against r²SCAN+rVV10": {"on_each_member's_sign": {"agree": 4, "disagree": 0}, "on_each_pair's_order": {"agree": 5, "disagree": 0, "too_close_to_tell": 1}, "mean_difference": -0.065, "mean_absolute_difference_as_percent_of_the_mean_size": 2.2, "mean_absolute_difference_in_changes_between_members_as_percent_of_their_mean_size": 18.3}, "rev-vdW-DF2 against r²SCAN+rVV10": {"on_each_member's_sign": {"agree": 4, "disagree": 0}, "on_each_pair's_order": {"agree": 5, "disagree": 0, "too_close_to_tell": 1}, "mean_difference": 0.393, "mean_absolute_difference_as_percent_of_the_mean_size": 13.1, "mean_absolute_difference_in_changes_between_members_as_percent_of_their_mean_size": 14.3}, "ωB97M-V against r²SCAN+rVV10": {"on_each_member's_sign": {"agree": 4, "disagree": 0}, "on_each_pair's_order": {"agree": 3, "disagree": 0, "too_close_to_tell": 3}, "mean_difference": 0.282, "mean_absolute_difference_as_percent_of_the_mean_size": 9.5, "mean_absolute_difference_in_changes_between_members_as_percent_of_their_mean_size": 45.1}, "RPBE against r²SCAN+rVV10": {"on_each_member's_sign": {"agree": 4, "disagree": 0}, "on_each_pair's_order": {"agree": 5, "disagree": 0, "too_close_to_tell": 1}, "mean_difference": 0.835, "mean_absolute_difference_as_percent_of_the_mean_size": 27.9, "mean_absolute_difference_in_changes_between_members_as_percent_of_their_mean_size": 26.3}}}, {"quantity": "the reaction energy, in eV", "methods_and_checks": ["Plane-wave PAW DFT on slabs in the DFT code, with no zero-point terms. A learned potential proposed the structures, r²SCAN+rVV10 converged them, and any other method is a single point on those. This sort of step hasn't been checked against measurements. Where 17 of our saddles' energies from the gas were set against experiments, mostly for small molecules on silicon and metals, r²SCAN+rVV10 was off by 0.38 eV on average (70% of their mean size), and too low in 16. On the same structures the error was 0.30 eV (55%) in rev-vdW-DF2, 0.28 eV (51%) in RPBE. RPBE has no dispersion term, so can put a state that dispersion binds, as it does a large adsorbed molecule, far too high. The methods' agreement is therefore also counted without it."], "members": [{"member": "AlCH₃(g) + H* → AlH(CH₃)*", "r²SCAN+rVV10": -3.01, "HSE06-D3(BJ)": -3.09, "rev-vdW-DF2": -2.6, "RPBE": -2.0, "ωB97M-V": -2.68}, {"member": "GaCH₃(g) + H* → GaH(CH₃)*", "note": "Other bonds changed too, so its value isn't this step's."}, {"member": "GaCl(g) + H* → GaHCl*", "note": "Its own record lists a doubt.", "HSE06-D3(BJ)": -2.57, "rev-vdW-DF2": -2.0, "RPBE": -1.36, "ωB97M-V": -2.27}, {"member": "GaH(g) + H* → GaH₂*", "r²SCAN+rVV10": -2.95, "HSE06-D3(BJ)": -2.96, "rev-vdW-DF2": -2.51, "RPBE": -2.1, "ωB97M-V": -2.6}, {"member": "InCH₃(g) + H* → InH(CH₃)*", "note": "Other bonds changed too, so its value isn't this step's."}]}]}